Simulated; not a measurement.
{"formula": "Ti3Ir3Ge2Si", "space_group": "P-62m", "property": "Mössbauer parameters", "of": {"nucleus": "193Ir"}, "method": {"name": "r²SCAN", "program": "dft", "known_error": "These runs use's own PAW data, which differ from the ground state's."}, "notes": ["Spin–orbit coupling is left out, which can move the gradients at and beside Ir. In our tests it moved some heavy elements' by next to nothing, and Bi's in Bi₂Se₃ by over half.", "Where the asymmetry is near 1, the signs and Vzz's axis say little."], "values": {"sites": {"Ir": {"isomer_shift_mm_per_s": 0.08, "quadrupole_splitting_mm_per_s": -0.88, "Vzz_1e21_V_per_m2": -5.03, "asymmetry": 0.9, "Vzz_axis": "along c"}}}, "structure": {"cell": {"a": 6.399, "c": 3.775}, "sites": [["Ti", "3f", 0.4199, 0, 0], ["Ir", "3g", 0.7542, 0, 0.5], ["Ge", "2d", "1/3", "2/3", 0.5], ["Si", "1a", 0, 0, 0]], "relaxed_in": "r²SCAN", "starting_structure": "a guess, made by putting other elements into another crystal's structure, and relaxing or resizing it with learned potentials"}, "ground_state": {"method": "r²SCAN", "program": "dft", "energy_above_hull_meV_per_atom": 0, "magnetic_order": "none"}, "notes_on_the_results": {"notes": ["The parameters are for atoms at rest. Velocities are for the γ ray of 73 keV. The splitting has the sign of eQVzz, for the ground level's tabulated quadrupole moment Q of +751 mb (Stone, IAEA, INDC(NDS)-0833, 2021).", "By Löwdin's projections in the DFT code, Ir's d orbitals hold 8.05 electrons, and dxy + dx²−y² − (dxz + dyz)/2 − dz² is −0.22, with z along the axis of Vzz. These counts move charge from anions to cations, so they compare only between sites with like neighbours, and to about 0.03 electron. A positive imbalance makes Vzz more positive, but uneven p orbitals, which aren't counted, often outweigh it.", "The isomer shift is against Ir metal, from the density at the nucleus by a straight line that is fitted to the measured shifts of 7 sites. So few sites make the known error itself unsure, and five of them are complex ions, which we calculated in salts of our own choice."]}, "run_times": {"this_property": ["r²SCAN single point with electric field gradients (9 atoms, 3,718 k-points): 1.9 min on 4 vCPUs (Intel Xeon).", "r²SCAN single point with electric field gradients on a coarser k-mesh as a check (9 atoms, 1,700 k-points): 36 s on 4 vCPUs (Intel Xeon).", "r²SCAN single point (9 atoms, 832 k-points): 42 s on 4 vCPUs (AMD EPYC).", "Together these used 13 vCPU-minutes."]}}